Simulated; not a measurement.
{"formula": "Pt7Ga", "space_group": "Fm-3m", "property": "relaxed structure and formation energy", "method": {"name": "r²SCAN", "program": "dft", "known_error": "On alloys and other crystals with few anions or none in our tests, it missed measured formation enthalpies by 0.05 eV per atom and volumes by 1.5% on average. Its competing phases and elements may have used any of our builds. Put on one zero, their energies agreed within 0.13 meV per atom in nine of ten, but about one magnetic run in fifty ended in another state."}, "notes": ["A learned potential took the relaxation's first steps, and DFT finished it. No distortion of lower symmetry was looked for, except any that an order of spins or orbitals brings, so the crystal may be unstable against one.", "The values with spin–orbit coupling rest on a further run, with no atom moved. All the others leave it out.", "The hull is built from a list of measured and predicted phases of these elements, in the same method. Most of those were relaxed by a learned potential and then loosely by DFT, which in a few left the potential's cell as it was.", "In our tests the cohesive energies of 22 transition metals missed by 0.4 eV per atom on average, and a compound carries its elements' errors in proportion.", "The states at the Fermi level are averaged over about 0.1 eV.", "A label such as Pt1 counts that element's sites, in the structure's order.", "The formation energy is relative to fcc Pt and α-Ga.", "Our list of phases has no other structure of this formula, so none was compared."], "caution": "Some of these results are doubtful; see the notes after them.", "values": {"formation_energy_eV_per_atom": -0.226, "energy_above_hull_meV_per_atom": 14, "cohesive_energy_eV_per_atom": 5.55, "band_gap_eV": 0.0, "states_at_fermi_level_per_eV_per_atom": 1.25, "unenhanced_sommerfeld_coefficient_mJ_per_K2_per_mol_of_atoms": 2.94, "density_g_per_cm3": 19.67, "volume_Å3_per_atom": 15.14, "magnetic_order": "none", "formation_energy_with_spin_orbit_eV_per_atom": -0.222, "band_gap_with_spin_orbit_eV": 0.0, "states_at_fermi_level_with_spin_orbit_per_eV_per_atom": 1.07, "dimensions_of_bonding": 3, "is_polar": false, "nearest_neighbours_Å": {"Pt–Ga": 2.78, "Pt–Pt": 2.78}, "neighbours": {"Pt1": "12 Pt at 2.78 Å [cuboctahedron]", "Pt2": "10 Pt at 2.78 Å and 2 Ga at 2.78 Å [cuboctahedron]", "Ga": "12 Pt at 2.78 Å [cuboctahedron]"}, "lowest_mixture_of_other_formulas": [{"formula": "Pt3Ga", "space_group": "P4/mbm", "share_of_atoms": 0.5, "formation_energy_eV_per_atom": -0.48, "structure_is_from": "the Materials Project"}, {"formula": "Pt", "share_of_atoms": 0.5}], "energy_above_that_mixture_meV_per_atom": 14}, "structure": {"cell": {"a": 7.855}, "sites": [["Pt", "4a", 0, 0, 0], ["Pt", "24d", 0, 0.25, 0.25], ["Ga", "4b", 0.5, 0.5, 0.5]], "relaxed_in": "r²SCAN", "before_relaxation": {"source": "a calculated one from the Alexandria database", "space_group": "Fm-3m", "cell": {"a": 7.924}, "sites": [["Pt", "4a", 0, 0, 0], ["Pt", "24d", 0, 0.25, 0.25], ["Ga", "4b", 0.5, 0.5, 0.5]]}}, "notes_on_the_results": {"notes": ["The relaxed crystal is itself among the listed phases, one from Alexandria.", "No lower state came from starting with parallel or opposed spins.", "Spin–orbit coupling's change in the states at the Fermi level is so large that it may come from a sharp peak in the density of states, and is then unreliable."]}, "run_times": {"relaxation_and_ground_state": ["The learned potential PET-MAD, first guess at the structure, which DFT may not use (8 atoms): 10 s on 4 vCPUs (Intel Xeon).", "r²SCAN single point, 9 runs (8 atoms): from 3 s to 10 s (both of those: 7×7×7 k-mesh, spin-polarised, light settings) on 4 vCPUs, summing to 53 s.", "r²SCAN single point, 3 runs (spin-polarised, light settings): from 5 s (8 atoms, 7×7×7 k-mesh) to 13 s (16 atoms, 216 k-points) on 16 vCPUs (AMD EPYC), summing to 31 s.", "r²SCAN relaxation (8 atoms, 7×7×7 k-mesh, 2 steps): 8 s on 4 vCPUs (Intel Xeon 6975P-C).", "r²SCAN single point with band energies (8 atoms, 7×7×7 k-mesh, bands at 72 k-points): 8 s on 4 vCPUs (AMD EPYC).", "r²SCAN single point with density of states (8 atoms, 6×6×6 k-mesh, 12×12×12 k-mesh for the density of states): 13 s on 4 vCPUs (Intel Xeon Platinum 8259CL).", "r²SCAN+SOC single point with density of states (8 atoms, 6×6×6 k-mesh, 12×12×12 k-mesh for the density of states): 19 s on 4 vCPUs (AMD EPYC 9R45).", "Together these used 16 vCPU-minutes."]}}